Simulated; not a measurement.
{"title": "ClF₃ breaking the Si–O back bond of (*O)₂SiF₂, on α-cristobalite SiO₂(101) with 4.9 F per nm² (after 1 HF)", "sort": "cleavage of a back bond", "process": "chemical etching, by neutral molecules or atoms in a vacuum, with no ions, light or solvent", "equation": "(*O)₂SiF₂ + ClF₃(g) → (*O)SiF₃ + *OClF₂", "notation": "A star marks an atom that is bound to the rest of the solid, a dot a dangling bond, and (g) one molecule or atom in the gas.", "surface": "α-cristobalite SiO₂(101) with 4.9 F per nm². The surface had already been through (*O)₃SiF + HF(g) → (*O)₂SiF₂ + *OH. Each earlier step gave the lowest such product that a search found, whatever its barrier.", "molecules": ["ClF₃, chlorine trifluoride"], "series": [{"series": "A molecule breaks one of a surface atom's bonds (the proton's relay: none; the surface: α-cristobalite SiO₂(101) with 4.9 F per nm²; the site: 1; the bond: to *O (a back bond); the atom's end groups: F₂; the atom's bonds to the solid: 2; the earlier steps: 1 × HF)", "what_changes": "the etchant", "here": "ClF₃"}, {"series": "A molecule breaks one of a surface atom's bonds (the etchant: ClF₃; the proton's relay: none; the atom's end groups: F₂; the atom's bonds to the solid: 2; the earlier steps: 1 × HF; the kind of bond: one to the solid)", "what_changes": "the surface and its site", "here": "α-cristobalite SiO₂(101) with 4.9 F per nm²; site 1; (*O)₂SiF₂; bond to *O (a back bond)"}, {"series": "A molecule breaks one of a surface atom's bonds (the etchant: ClF₃; the proton's relay: none; the surface: α-cristobalite SiO₂(101) with 4.9 F per nm²; the site: 1; the atom's end groups at first: F; the kind of bond: one to the solid; the earlier steps' gas: HF)", "what_changes": "the number of earlier steps on that atom", "here": "1, (*O)₂SiF₂, bond to *O (a back bond)"}], "method": {"slab": "The slab was cut from the bulk crystal, with two sheets of tetrahedra. Its lowest layers are held at the bulk's places, and their cut bonds are capped with H. Its top was annealed with the learned potential PET-MAD-S 1.6, and r²SCAN+rVV10 then chose among several forms. For this record DFT relaxed all but the 40 held atoms of the slab's 106 (Si₃₂H₉O₅₆F₉), in a periodic cell of 12.86 by 12.86 Å at 99° (1.63 nm²) that is 25 Å high. The cell's sides and the held atoms' places were set beforehand, with our DFT code, another plane-wave PAW code.", "dft": "Plane-wave PAW DFT in VASP 6.6.1, with a cutoff of 500 eV, the Γ point alone, Gaussian smearing of 0.01 eV and a dipole correction. Each gas is one molecule in a box, at the same cutoff. The PAW datasets are VASP's Cl_h, F_GW_new, H_GW, O_GW_new and Si, whose projectors are applied in real space on slabs. Structures were converged on r²SCAN+rVV10's own forces, to 0.03 eV/Å unless a doubt says otherwise, by our optimiser, in which a learned potential only chooses the next point. Each energy is then a single point from a fresh start, with its total moment held at a whole number. Where a closed shell on a slab had orbitals that polarise easily, or a narrow gap, a start with opposed moments was tried too, and a triplet if that won, if the gap was narrow or, in r²SCAN+rVV10, if one atom had filled and empty levels close together. A molecule with a small gap was tried at other total moments. Other methods began from r²SCAN+rVV10's moments, and on a slab kept an open shell's total. The lowest state is given, and that search can miss a lower one. The values in HSE06-D3(BJ), rev-vdW-DF2 and RPBE are such single points on r²SCAN+rVV10's structures, and not those methods' own minima or saddles. RPBE has no dispersion term, so can put a state that dispersion binds, as it does a large adsorbed molecule, far too high. Short launches in RPBE start each run, seed its spins, and print the charges of r²SCAN+rVV10's orbitals, which they then hold still. Their energies and forces, of which VASP can warn, aren't used. HSE06's exact exchange is on VASP's coarser grid (PRECFOCK = Fast), which by an estimate puts about 1% of such cases off by 0.02 to 0.05 eV, or over 10% of a small value.", "search": "Paths were searched with the potential PET-MAD (PET-MAD-S 1.6, learned from r²SCAN without spin), with D3(BJ) added. From 4 choices of reacting atoms it relaxed 136 poses with the bonds half made, tried to climb from 19 of them to saddles, and drove the bonds from 10 other starts, and found 6 paths, repeats included. 4 of the lowest paths were then tried in DFT. The record gives one that runs downhill from the gas if there is one, and otherwise the lowest, preferring those without side reactions. Each saddle has a negative curvature in DFT, and was followed down on both sides. A lower path, or another reaction altogether, may exist. Any barrier between the gas and the path's start wasn't searched for in DFT. Beside those counts, a second search from 40 new starts, with another learned potential, offered DFT two further paths. The path that is given came from it. Paths that begin after some other reaction were refused. That was so for 4 of the first search's tries, so another reaction may come first. The lowest product was also sought by a second search, from new starts.", "clusters": "A value “on a cluster” is the slab's in HSE06-D3(BJ), plus the named method's less HSE06-D3(BJ)'s on H4ClF5O2Si2, which is cut from each structure around the reacting atoms, with H on its 4 cut bonds. A gas is its own cluster. Those runs are PySCF's, all-electron and scalar-relativistic (X2C), with density fitting and no counterpoise correction. The functionals are in x2c-TZVPPall with added diffuse functions, and the VV10 and rVV10 terms are evaluated on densities that were converged without them. CCSD(T) is on restricted Hartree–Fock orbitals in x2c-TZVPPall, with a frozen core, and without the empty natural orbitals that MP2 and HSE06 hardly fill. MP2 adds those orbitals and the step to x2c-QZVPPall with diffuse functions, without extrapolating. Whatever the cluster leaves out, such as most of a molecule's binding by dispersion, stays the hybrid's. As a test of the cut, the change from r²SCAN+rVV10 to HSE06-D3(BJ) in the barrier differs by 0.04 eV between cluster and slab, or 5% of that value. In six steps of deposition, ωB97M-V's values on a cluster lay a mean 0.07 eV (6%) from its values on the whole slab in our DFT code, mostly binding more, and 0.19 eV (25%) for one adsorption.", "zero_point_terms": "They are harmonic, from the vibrations of 10 atoms at and around the reacting bonds, with all the others held. DFT's are from central differences of 0.03 Å, which soften the turning of an X–H, so that a free H₂'s or HF's reads up to about 200i cm⁻¹. "}, "known_errors": ["Where 17 saddles from the same search were set against experiments, mostly for small molecules on silicon and metals, r²SCAN+rVV10's energy from the gas was off by 0.38 eV on average (70% of their mean size), and too low in 16. Against seven measured activation energies of eliminations from silanes, halodisilanes and germanes in the gas, r²SCAN+rVV10 with zero-point terms was off by 0.18 eV on average (8%), and missed our mark on the changes between like reactions (0.28 eV off, or about 100% of their mean size). On those molecules ωB97M-V (7%) and CCSD(T) (5%) met our marks. The highest step of one atom's removal didn't predict the measured activation energies of eight whole etches of Si and SiO₂, and missed our mark. Three of those, all by halogens or their atoms, had a stage for which no path to a stable product was found, and the other five were off by 0.8 eV on average (about 80%). These checks, and any counts of repeated searches, are from calculations in our DFT code, another code. The quickest 26 of 28 steps that were searched afresh in both codes had the same sort of outcome, though in one a search found only a part of the path. Their r²SCAN+rVV10 barriers and other energies differed by a mean 0.018 eV (under 2%), and by at most 0.05 eV but for two reaction energies (0.13 and 0.28 eV), whose searches probably found different products. The other 2 weren't compared.", "In a random 44 steps with a whole barrier, a harder search from another seed moved that by a mean 0.04 eV (3%), and lowered no highest saddle by over 0.05 eV, but in two it found only a barrier 0.3 or 0.5 eV (5 or 48%) higher. Of eight with a partial or stray path, it lowered one by 1.05 eV (75% of those barriers' mean). Of 11 with no barrier, it gave a saddle in one. ", "Energies are electronic ones, extrapolated to no smearing, with no zero-point, thermal or entropy terms and no spin–orbit coupling. They hold for this slab and coverage, and the slab's size wasn't varied for this case.", "A surface that earlier steps prepared may not be in its lowest form. "], "doubts": ["In this step both of the molecule's halves form new bonds. A step in which one atom is taken and the rest escapes as a radical wasn't searched, and may be easier."], "reacting_bonds": {"mechanism_searched": "The reacting Si atom gains F, and the O atom from which it parts gains ClF₂.", "site_and_mechanism": "directly", "bonds_to_form": ["Si81–F108", "O85–Cl107"], "bonds_to_break": ["F108–Cl107", "Si81–O85"]}, "outcome": "Two saddles were found on the path.", "values": [{"quantity": "barrier", "definition": "The energy of saddle 2 less that of the adsorbed complex. It's the path's largest rise from a minimum to a later saddle. The path itself starts 0.03 eV above the latter, and no barrier between those two was calculated. Each method takes its own largest such value, among the sound states that it calculated, so in CCSD(T) on a cluster, HSE06-D3(BJ) and ωB97M-V on a cluster it's from the adsorbed complex to saddle 1.", "eV": {"r²SCAN+rVV10": 0.78, "CCSD(T) on a cluster": 1.07, "HSE06-D3(BJ)": 1.02, "rev-vdW-DF2": 0.77, "RPBE": 1.3, "ωB97M-V on a cluster": 1.04}, "agreement": "The slab's 3 methods with dispersion span 0.25 eV, or 32% of r²SCAN+rVV10's value.", "zero_point_term_to_add_eV": {"r²SCAN+rVV10": 0.0}}, {"quantity": "saddle's energy from the gas", "definition": "The energy of saddle 2 less that of the reactants apart. It's negative where the saddle lies below the gas's level. Each method takes its own largest such value, among the sound states that it calculated, so in CCSD(T) on a cluster, HSE06-D3(BJ) and ωB97M-V on a cluster it's from the reactants apart to saddle 1.", "eV": {"r²SCAN+rVV10": 0.43, "CCSD(T) on a cluster": 0.8, "HSE06-D3(BJ)": 0.76, "rev-vdW-DF2": 0.51, "RPBE": 1.41, "ωB97M-V on a cluster": 0.77}, "agreement": "The slab's 3 methods with dispersion agree on the sign, and span 0.33 eV, or 77% of r²SCAN+rVV10's value. RPBE, without dispersion, has the same sign as r²SCAN+rVV10.", "zero_point_term_to_add_eV": {"r²SCAN+rVV10": 0.02}}, {"quantity": "reverse barrier", "definition": "The energy of saddle 2 less that of the path's end. It's the largest such rise on the way back from the path's end. Each method takes its own largest such value, among the sound states that it calculated, so in CCSD(T) on a cluster, HSE06-D3(BJ) and ωB97M-V on a cluster it's from the path's end to saddle 1.", "eV": {"r²SCAN+rVV10": 0.8, "CCSD(T) on a cluster": 1.02, "HSE06-D3(BJ)": 0.88, "rev-vdW-DF2": 0.77, "RPBE": 0.85, "ωB97M-V on a cluster": 0.9}, "agreement": "The slab's 3 methods with dispersion span 0.11 eV, or 14% of r²SCAN+rVV10's value.", "zero_point_term_to_add_eV": {"r²SCAN+rVV10": -0.01}}, {"quantity": "largest rise", "definition": "Each method's own largest rise from one state to a later one, between the reactants and the products, among the states that it calculated. In r²SCAN+rVV10 it's from the adsorbed complex to saddle 2.", "eV": {"r²SCAN+rVV10": 0.78, "CCSD(T) on a cluster": 1.07, "HSE06-D3(BJ)": 1.02, "rev-vdW-DF2": 0.77, "RPBE": 1.41, "ωB97M-V on a cluster": 1.04}, "agreement": "The slab's 3 methods with dispersion span 0.25 eV, or 32% of r²SCAN+rVV10's value.", "zero_point_term_to_add_eV": {"r²SCAN+rVV10": 0.0}}, {"quantity": "adsorption energy", "definition": "The energy of the adsorbed complex less that of the reactants apart. It's negative where the gas binds, before it reacts. Only places near the reacting sites were searched.", "eV": {"r²SCAN+rVV10": -0.35, "CCSD(T) on a cluster": -0.28, "HSE06-D3(BJ)": -0.26, "rev-vdW-DF2": -0.26, "RPBE": 0.11, "ωB97M-V on a cluster": -0.27}, "agreement": "The slab's 3 methods with dispersion agree on the sign, and span 0.09 eV, or 26% of r²SCAN+rVV10's value. RPBE, without dispersion, has the opposite sign to r²SCAN+rVV10.", "zero_point_term_to_add_eV": {"r²SCAN+rVV10": 0.02}}, {"quantity": "reaction energy", "definition": "The energy of the path's end less that of the reactants apart. It's negative where the step releases energy. The product is the minimum in which this path ends, and may not be the lowest.", "eV": {"r²SCAN+rVV10": -0.37, "CCSD(T) on a cluster": -0.22, "HSE06-D3(BJ)": -0.12, "rev-vdW-DF2": -0.26, "RPBE": 0.57, "ωB97M-V on a cluster": -0.13}, "agreement": "The slab's 3 methods with dispersion agree on the sign, and span 0.25 eV, or 68% of r²SCAN+rVV10's value. RPBE, without dispersion, has the opposite sign to r²SCAN+rVV10.", "zero_point_term_to_add_eV": {"r²SCAN+rVV10": 0.03}}, {"quantity": "reaction energy to the lowest product found", "definition": "The same equation's energy, to the lowest product of a separate search over sites and conformers, which a learned potential proposed and DFT relaxed. No path to that product was calculated. This case's series take this value. Its route or site: directly. In it O78 is bonded to Cl107 and Si54; Si81 is bonded to F105, F101, F109 and O85; Cl107 is bonded to O78, F108 and F110; F109 is bonded to Si81.", "eV": {"r²SCAN+rVV10": -0.81, "HSE06-D3(BJ)": -0.5, "rev-vdW-DF2": -0.62, "RPBE": 0.29}, "agreement": "The slab's 3 methods with dispersion agree on the sign, and span 0.31 eV, or 38% of r²SCAN+rVV10's value. RPBE, without dispersion, has the opposite sign to r²SCAN+rVV10."}], "rate_constants": {"about": "log₁₀ of rates in s⁻¹ over one saddle at one site, by harmonic transition-state theory. Each takes its method's energies, and r²SCAN+rVV10's quantum vibrations of the atoms that the zero-point terms cover, with those under 50 cm⁻¹ raised to that. The spread is that of the methods with dispersion. It isn't the whole error, since tunnelling, other paths, anharmonic motion and the other atoms' entropy are left out. None is given where a barrier is too low for the theory, or from a molecule that the method binds by under 3kT. They haven't been checked against measurements, and aren't rates of growth or etching.", "tables": [{"of": "From the gas over saddle 2. It's for a free site and an ideal gas at 1 Torr, and holds while adsorbed molecules mostly desorb again. None is given where they would mostly fill the site. In CCSD(T) on a cluster and ωB97M-V on a cluster another of the path's rises is larger, so there the step can be slower than this.", "rates": [{"celsius": 25, "log10_per_second": {"r²SCAN+rVV10": -7.9, "CCSD(T) on a cluster": -11.6, "HSE06-D3(BJ)": -12.9, "rev-vdW-DF2": -9.2, "RPBE": -24.4, "ωB97M-V on a cluster": -12.2}, "spread_in_decades": 5.0}, {"celsius": 250, "log10_per_second": {"r²SCAN+rVV10": -4.4, "CCSD(T) on a cluster": -6.5, "HSE06-D3(BJ)": -7.3, "rev-vdW-DF2": -5.1, "RPBE": -13.8, "ωB97M-V on a cluster": -6.8}, "spread_in_decades": 2.9}, {"celsius": 600, "log10_per_second": {"r²SCAN+rVV10": -2.3, "CCSD(T) on a cluster": -3.6, "HSE06-D3(BJ)": -4.0, "rev-vdW-DF2": -2.7, "RPBE": -8.0, "ωB97M-V on a cluster": -3.8}, "spread_in_decades": 1.7}]}, {"of": "From the adsorbed complex over saddle 2. The molecule can desorb instead, so this doesn't rank gases by how readily they react. In CCSD(T) on a cluster and ωB97M-V on a cluster another of the path's rises is larger, so there the step can be slower than this.", "rates": [{"celsius": 25, "log10_per_second": {"r²SCAN+rVV10": -2.0, "CCSD(T) on a cluster": -4.5, "HSE06-D3(BJ)": -5.6, "rev-vdW-DF2": -1.7, "RPBE": null, "ωB97M-V on a cluster": -5.0}, "spread_in_decades": 3.9}, {"celsius": 250, "log10_per_second": {"r²SCAN+rVV10": 3.6, "CCSD(T) on a cluster": 2.2, "HSE06-D3(BJ)": 1.5, "rev-vdW-DF2": 3.7, "RPBE": null, "ωB97M-V on a cluster": 1.8}, "spread_in_decades": 2.2}, {"celsius": 600, "log10_per_second": {"r²SCAN+rVV10": 6.5, "CCSD(T) on a cluster": 5.7, "HSE06-D3(BJ)": 5.3, "rev-vdW-DF2": 6.6, "RPBE": null, "ωB97M-V on a cluster": 5.5}, "spread_in_decades": 1.3}]}, {"of": "Backwards from the path's end over saddle 2. In CCSD(T) on a cluster and ωB97M-V on a cluster another of the path's rises is larger, so there the step can be slower than this.", "rates": [{"celsius": 25, "log10_per_second": {"r²SCAN+rVV10": -1.5, "CCSD(T) on a cluster": -2.7, "HSE06-D3(BJ)": -2.2, "rev-vdW-DF2": -0.9, "RPBE": -2.2, "ωB97M-V on a cluster": -1.6}, "spread_in_decades": 1.8}, {"celsius": 250, "log10_per_second": {"r²SCAN+rVV10": 4.3, "CCSD(T) on a cluster": 3.6, "HSE06-D3(BJ)": 3.8, "rev-vdW-DF2": 4.6, "RPBE": 3.9, "ωB97M-V on a cluster": 4.2}, "spread_in_decades": 1.0}, {"celsius": 600, "log10_per_second": {"r²SCAN+rVV10": 7.3, "CCSD(T) on a cluster": 6.9, "HSE06-D3(BJ)": 7.1, "rev-vdW-DF2": 7.5, "RPBE": 7.1, "ωB97M-V on a cluster": 7.3}, "spread_in_decades": 0.6}]}]}, "states": {"about": "All of these are r²SCAN+rVV10's, unless a key names another method. An atom's number is its place in the cell, and a bonded neighbour is any atom within about 1.3 times the sum of the covalent radii, which at a saddle can be a mere contact. Energies count from the surface before the step, with any arriving gas far away. An imaginary wavenumber is from DFT's curvature along a direction that the optimiser's model gave, so its size is roughly a lower limit. A slab's gap and edges are those of the whole thin slab at its k-points, surface states and underside included, so they aren't the material's own. Where a molecule has no bound empty level, its LUMO is a state of its box. The dipole is the whole cell's, and is positive where its positive end is on top. Bader's charges are from VASP's smooth valence density, in basins that critic2 found, and in tests lay up to 0.23 e from those of our DFT code (about 6% of Si's, and 10% of H's). ", "in_order": [{"state": "the surface before the step", "is": "a minimum", "lengths_Å": {"Si81–O85": 1.6}, "bonded_neighbours_Å": {"Si81": "F101 1.57, F105 1.58, O78 1.59, O85 1.60", "O85": "Si81 1.60, Si61 1.61"}, "bader_charges_e": {"Si81": 3.28, "O85": -1.62}, "gap_eV": {"r²SCAN+rVV10": 6.99, "HSE06-D3(BJ)": 8.18}, "band_edges_from_the_vacuum_eV": {"r²SCAN+rVV10": {"highest_filled": -9.26, "lowest_empty": -2.27}, "HSE06-D3(BJ)": {"highest_filled": -10.2, "lowest_empty": -2.02}}, "dipole_e_Å": -0.99, "angles_deg": {"Si81–O85–Si61": 148}}, {"state": "the arriving gas", "is": "a molecule of ClF₃", "lengths_Å": {"F108–Cl107": 1.72}, "bonded_neighbours_Å": {"Cl107": "F109 1.61, F108 1.72, F110 1.72", "F108": "Cl107 1.72"}, "bader_charges_e": {"Cl107": 1.3, "F108": -0.47}, "homo_lumo_gap_eV": {"r²SCAN+rVV10": 3.45, "HSE06-D3(BJ)": 5.15}}, {"state": "the adsorbed complex", "is": "a minimum off the path, the lowest that was found with the gas whole, which may lie at another site", "energy_eV": -0.35, "lengths_Å": {"F108–Cl107": 1.74, "Cl107–F99": 2.96, "F108–Si61": 3.14}, "bonded_neighbours_Å": {"Si61": "O85 1.60, O65 1.61, O45 1.62, O72 1.62", "F99": "Si75 1.58", "Cl107": "F109 1.61, F110 1.70, F108 1.74", "F108": "Cl107 1.74"}, "bader_charges_e": {"Si61": 3.26, "F99": -0.84, "Cl107": 1.32, "F108": -0.5, "sum over the atoms from the gas": 0.0}, "gap_eV": {"r²SCAN+rVV10": 3.56, "HSE06-D3(BJ)": 5.27}, "dipole_e_Å": -1.0}, {"state": "the path's start", "is": "a minimum", "energy_eV": -0.32, "lengths_Å": {"Si81–F108": 3.13, "O85–Cl107": 2.9, "F108–Cl107": 1.72, "Si81–O85": 1.61}}, {"state": "saddle 1", "is": "a saddle", "energy_eV": 0.4, "lengths_Å": {"Si81–F108": 1.75, "O85–Cl107": 2.17, "F108–Cl107": 2.1, "Si81–O85": 1.8}, "angles_deg": {"Cl107–F108–Si81": 98, "O85–Si81–F108": 82, "F108–Cl107–O85": 66, "Si81–O85–Cl107": 94}, "bonded_neighbours_Å": {"Si81": "F101 1.60, F105 1.63, F108 1.75, O78 1.66, O85 1.80", "O85": "Si61 1.63, Si81 1.80", "Cl107": "F110 1.64, F109 1.65", "F108": "Si81 1.75"}, "bader_charges_e": {"Si81": 3.29, "O85": -1.43, "Cl107": 1.27, "F108": -0.72, "sum over the atoms from the gas": -0.2}, "gap_eV": {"r²SCAN+rVV10": 3.4, "HSE06-D3(BJ)": 4.71}, "dipole_e_Å": -0.99}, {"state": "intermediate 1", "is": "a minimum", "energy_eV": 0.4, "lengths_Å": {"Si81–F108": 1.71, "O85–Cl107": 2.11, "F108–Cl107": 2.18, "Si81–O85": 1.84}}, {"state": "saddle 2", "is": "a saddle", "energy_eV": 0.43, "lengths_Å": {"Si81–F108": 1.62, "O85–Cl107": 1.96, "F108–Cl107": 2.44, "Si81–O85": 2.08}, "angles_deg": {"Cl107–F108–Si81": 95, "O85–Si81–F108": 78, "F108–Cl107–O85": 64, "Si81–O85–Cl107": 98}, "bonded_neighbours_Å": {"Si81": "F101 1.58, F105 1.61, F108 1.62, O78 1.64, O85 2.08", "O85": "Si61 1.65, Si81 2.08, Cl107 1.96", "Cl107": "F110 1.61, F109 1.68, O85 1.96", "F108": "Si81 1.62"}, "bader_charges_e": {"Si81": 3.28, "O85": -1.28, "Cl107": 1.25, "F108": -0.81, "sum over the atoms from the gas": -0.34}, "gap_eV": {"r²SCAN+rVV10": 3.53, "HSE06-D3(BJ)": 5.0}, "dipole_e_Å": -1.06}, {"state": "the path's end", "is": "a minimum", "energy_eV": -0.37, "lengths_Å": {"Si81–F108": 1.57, "O85–Cl107": 1.82, "F108–Cl107": 2.9, "Si81–O85": 2.93}, "bonded_neighbours_Å": {"Si81": "F105 1.56, F101 1.57, F108 1.57, O78 1.61", "O85": "Si61 1.64, Cl107 1.82", "Cl107": "F110 1.62, F109 1.72, O85 1.82", "F108": "Si81 1.57"}, "bader_charges_e": {"Si81": 3.28, "O85": -1.2, "Cl107": 1.21, "F108": -0.83, "sum over the atoms from the gas": -0.44}, "gap_eV": {"r²SCAN+rVV10": 3.69, "HSE06-D3(BJ)": 5.31}, "dipole_e_Å": -1.12}]}, "structures": {"about": "Positions in Å of the reacting groups and the atoms that hold them, with the vacuum along +z. The minima and saddles are r²SCAN+rVV10's. The slab is periodic in its plane, so two bonded atoms may be printed a cell apart.", "the path's start": "Si61 7.46 14.01 11.82; O78 3.86 13.34 12.35; Si81 4.97 13.31 13.49; O85 6.47 13.34 12.92; F101 4.73 14.54 14.44; F105 4.81 11.98 14.32; Cl107 8.05 12.65 15.25; F108 6.82 13.59 16.00; F109 8.81 12.61 16.67; F110 9.33 11.69 14.60", "saddle 1": "Si61 7.43 13.99 11.85; O78 4.12 13.33 12.23; Si81 4.92 12.55 13.47; O85 6.49 13.27 12.97; F101 4.67 13.55 14.69; F105 3.76 11.43 13.71; Cl107 7.47 12.84 14.86; F108 5.97 11.47 14.35; F109 7.98 12.20 16.29; F110 8.41 14.18 14.95", "saddle 2": "Si61 7.47 14.10 11.80; O78 4.13 13.32 12.26; Si81 4.75 12.67 13.63; O85 6.52 13.58 13.04; F101 4.66 13.76 14.77; F105 3.53 11.67 13.96; Cl107 7.55 13.27 14.69; F108 5.86 11.60 14.14; F109 8.43 13.05 16.11; F110 8.00 14.82 14.66", "the path's end": "Si61 7.57 13.95 11.75; O78 3.77 13.22 12.46; Si81 4.13 13.28 14.03; O85 6.76 12.97 12.77; F101 5.01 14.54 14.33; F105 2.83 13.38 14.89; Cl107 7.72 12.08 14.04; F108 4.86 11.98 14.48; F109 8.61 11.30 15.30; F110 7.68 13.42 14.97"}, "run_times": ["search for the lowest product with the learned potential PET-MAD and D3(BJ), 3 runs (106 to 110 atoms): 309 to 682 s each on 16 vCPUs (AMD EPYC).", "relaxations with the learned potential PET-MAD and D3(BJ) (106 atoms): 180 s on 8 vCPUs (Intel Xeon).", "search for the step's paths with the learned potential PET-MAD and D3(BJ) (110 atoms): 3,890 s on 16 vCPUs (AMD EPYC).", "starts for a second search with the learned potential PET-MAD and D3(BJ) (110 atoms): 558 s on 8 vCPUs (AMD EPYC).", "searches for saddles and their ends with a learned potential, and not DFT (110 atoms): 100 s on one shared H100.", "single points on a second search's paths with the learned potential PET-MAD and D3(BJ) (110 atoms): 55 s on 4 vCPUs (AMD EPYC).", "first guesses at the step's saddles with the learned potential PET-MAD and D3(BJ) (110 atoms): 484 s on 16 vCPUs (AMD EPYC).", "relaxations with a learned potential, and not DFT (110 atoms): 23 s on one shared H100.", "checks of the proposed structures with the learned potential PET-MAD and D3(BJ) (110 atoms): 17 s on 8 vCPUs (AMD EPYC).", "single points of a molecule or a capped cluster in HSE06-D3(BJ), ωB97M-V, r²SCAN+rVV10, in a triple-zeta basis, in PySCF, 6 runs (4 to 14 atoms): 24 to 132 s each on 8 vCPUs (AMD EPYC, Intel Xeon).", "CCSD(T) of a molecule or a capped cluster in a triple-zeta basis, with MP2 in a quadruple-zeta one, in PySCF, 2 runs (4 to 10 atoms): 34 to 97 s each on 8 vCPUs (AMD EPYC, Intel Xeon).", "CCSD(T) of a molecule or a capped cluster in a triple-zeta basis, with MP2 in a quadruple-zeta one, in PySCF, 4 runs (14 atoms): 1,140 to 1,538 s each on 16 vCPUs (AMD EPYC, Intel Xeon)."]}